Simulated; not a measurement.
{"formula": "Co3Ru", "space_group": "P6_3/mmc", "property": "plasma frequency and Fermi velocity", "method": {"name": "r²SCAN", "program": "The DFT code and BoltzTraP2 26.3.1", "known_error": "In our tests on 28 metals, its plasma frequencies missed the measured ones by 13% in the median and were mostly too high, most of all in the magnets Fe and FeSn, at 1.7 and 2.6 times the measured."}, "notes": ["BoltzTraP2 interpolated the bands from 1120 irreducible k-points. The sums over the Fermi surface are at 300 K, without spin–orbit coupling. The plasma frequency is Drude's, unscreened. All electrons are taken to have one mean free path λ, which isn't calculated. Correlations that make electrons heavier are left out.", "These are the figures of the magnetic order that is given, and can change much with that order.", "The remaining notes are on the crystal's structure and ground state.", "r²SCAN puts the magnetic metals Cr, Fe and Co too low in energy beside many of their compounds, so one that has been made can seem unstable, most of all where that element is among its competing phases.", "r²SCAN can give a metal moments that are too large, or that the real one lacks, and can choose the wrong order."], "caution": "The crystal's structure or ground state is in some doubt; see the notes after the results.", "structure": {"cell": {"a": 5.088, "c": 4.15}, "sites": [["Co", "6h", 0.8371, 0.6742, 0.25], ["Ru", "2c", "1/3", "2/3", 0.25]], "relaxed_in": "r²SCAN", "starting_structure": "a calculated one from the Materials Project"}, "values": {"plasma_frequency_eV": 4.47, "rms_fermi_velocity_1e5_m_per_s": 2.9, "resistivity_times_mean_free_path_1e-16_ohm_m2": 8.06, "lowest_plasma_frequency_eV": 4.4, "highest_plasma_frequency_eV": 4.61, "resistivity_times_mean_free_path_along_best_axis_1e-16_ohm_m2": 6.65, "resistivity_times_mean_free_path_along_worst_axis_1e-16_ohm_m2": 9.02, "spin_polarisation_of_current_percent": -4}, "ground_state": {"method": "r²SCAN", "program": "dft", "energy_above_hull_meV_per_atom": 173, "magnetic_order": "ferromagnetic"}, "notes_on_the_results": {"notes": ["The plasma frequency is 4.40 eV in the ab plane and 4.61 along c, with a root mean square of 4.47.", "The resistivity times λ is 9.02 × 10⁻¹⁶ Ω m² in the ab plane and 6.65 along c, with a harmonic mean of 8.06.", "The mean plasma frequency is 3.09 eV for the majority spin and 3.23 eV for the minority spin, which add in squares. In these sums the two spins have 0.36 and 0.70 states per eV and atom, with root-mean-square velocities of 3.44 and 2.57 × 10⁵ m/s. With one relaxation time, the current's spin polarisation is 4%, in favour of the minority spin.", "The remaining notes are on the crystal's structure and ground state.", "Another structure of this formula, one built by analogy with a form of RuIr₃, in space group I4/mmm, lies 34 meV per atom below the crystal.", "The ground state leaves out spin–orbit coupling, which is strong on Ru, and can change or remove the moments, and with them the order and any gap."]}, "run_times": {"this_property": ["r²SCAN single point with band energies, 9 runs (8 atoms, 1,200 k-points, spin-polarised): from 10 s (bands at 72 k-points) to 24 s (bands at 320 k-points) on 16 vCPUs (AMD EPYC), summing to 2.6 min.", "BoltzTraP2, band interpolation and Boltzmann transport, 4 runs (8 atoms): from 15 s (21 bands, 72 irreducible k-points) to 33 s (22 bands, 1,120 irreducible k-points) on 4 vCPUs (AMD EPYC), summing to 89 s.", "Together these used 48 vCPU-minutes."]}}